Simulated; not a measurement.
{"formula": "BaNiPuO6", "space_group": "C2/c", "property": "Bader charges", "method": {"name": "r²SCAN+U (U = 2.4 eV on Ni and 1 eV on Pu), with Bader's analysis of the density", "program": "our DFT code", "known_error": "In our tests on over 100 crystals, our DFT code's and VASP's mean charges of an element differed by 0.01 e in the median, and by about 0.3 e at most, in perchlorates, where our DFT code's match a calculation with all the electrons."}, "notes": ["A Bader charge is not an oxidation state: in a salt it's usually smaller, and in an alloy it also counts how the atoms share the space.", "Our own script averages the atoms' charges, and gives any maximum of the density on a bond between two like atoms of a non-metal or metalloid to those atoms.", "The values leave out spin–orbit coupling.", "The remaining notes are on the crystal's structure and ground state.", "In our tests on oxides, the gap in r²SCAN with a U missed measured ones by 0.5 eV on average, and was about as often too wide as too narrow.", "r²SCAN+U can choose the wrong magnetic order, or give one to a crystal that really has none."], "caution": "The crystal's structure or ground state is in some doubt; see the notes after the results.", "values": {"mean_charges_e": {"Ba": 1.7, "Ni": 1.46, "Pu": 2.74, "O": -0.98}, "mean_basin_volumes_Å3": {"Ba": 26.1, "Ni": 7.8, "Pu": 13.1, "O": 15.2}}, "structure": {"cell": {"a": 5.34, "b": 8.838, "c": 11.793, "beta": 91.97}, "sites": [["Ba", "4a", 0, 0, 0], ["Ni", "4e", 0, 0.3204, 0.25], ["Pu", "4e", 0, 0.6556, 0.25], ["O", "8f", 0.1232, 0.4805, 0.3445], ["O", "8f", 0.1704, 0.1997, 0.8495], ["O", "8f", 0.1747, 0.1753, 0.339]], "relaxed_in": "r²SCAN+U (U = 2.4 eV on Ni and 1 eV on Pu)", "starting_structure": "a calculated one from the Alexandria database"}, "ground_state": {"method": "r²SCAN+U", "program": "our DFT code", "energy_above_hull_meV_per_atom": 136, "magnetic_order": "antiferromagnetic"}, "notes_on_the_results": {"notes": ["The remaining notes are on the crystal's structure and ground state.", "The crystal's relaxation began in space group P-31c with 18 atoms in the primitive cell, and didn't keep that symmetry.", "The ground state's moments on plutonium are the spins alone, without the orbital moments that spin–orbit coupling brings. The real moments on plutonium, and their order, may be quite different, or they may vanish.", "Against the structure on which the magnetic orders were first compared, the lowest one's relaxation strains the crystal by up to 3.3% and shifts atoms by up to 0.17 Å."]}, "run_times": {"this_property": ["Our DFT code, r²SCAN+U single point with Bader charges (36 atoms, 96 k-points, spin-polarised): 2.0 min on 16 vCPUs (Intel Xeon)."]}}